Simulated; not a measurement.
{"formula": "TaO(AsO4)", "space_group": "Pnma", "property": "effective masses", "method": {"name": "r²SCAN without spin–orbit coupling or phonons, as the bare bands' conductivity masses, averaged over each edge's carriers at 300 K", "program": "The DFT code and BoltzTraP2 26.3.1", "known_error": "In our tests against HSE06 with spin–orbit coupling, r²SCAN's mean masses were 8% off for the electrons of 12 semiconductors and 13% off for the holes of nine, which were mostly too light."}, "notes": ["A carrier's mass is the harmonic mean over directions.", "The distance to the next band is the least at one k-point, among the states within 0.1 eV of the edge.", "Spin–orbit coupling on its heavy atoms can change the masses markedly.", "The remaining notes are on the crystal's structure and ground state.", "In a wide-gap oxide of Ti, V, Nb, Ta, Mo or W, the gap in r²SCAN is typically 0 to 15% below the measured edge of absorption, by our tests."], "caution": "The crystal's structure or ground state is in some doubt; see the notes after the results.", "values": {"electron_mass_mₑ": 0.94, "electron_masses_by_direction_mₑ": {"along b": 0.33, "along c": 6.7, "along a": 45}, "electron_density_of_states_mass_mₑ": 2.8, "effective_density_of_conduction_states_at_300_K_per_cm3": 1.2e+20, "conduction_bottom_at": "Γ", "distance_to_the_next_conduction_band_eV": 0.0, "hole_mass_mₑ": 2.6, "hole_masses_by_direction_mₑ": {"along b": 0.96, "along c": 18, "along a": 29}, "hole_density_of_states_mass_mₑ": 7.3, "effective_density_of_valence_states_at_300_K_per_cm3": 4.9e+20, "valence_top_at": "Γ", "distance_to_the_next_valence_band_eV": 0.0}, "structure": {"cell": {"a": 11.662, "b": 5.508, "c": 6.874}, "sites": [["Ta", "4c", 0.0589, 0.25, 0.161], ["As", "4c", 0.346, 0.25, 0.9723], ["O", "4a", 0, 0, 0], ["O", "4c", 0.2049, 0.25, 0.0183], ["O", "4c", 0.4142, 0.25, 0.1866], ["O", "8d", 0.1229, 0.0008, 0.3483]], "relaxed_in": "r²SCAN", "starting_structure": "a calculated one from the Materials Project"}, "ground_state": {"method": "r²SCAN", "program": "dft", "energy_above_hull_meV_per_atom": 9, "magnetic_order": "none"}, "notes_on_the_results": {"notes": ["The remaining notes are on the crystal's structure and ground state.", "The crystal lies 9 meV per atom above another structure of this formula, one from our own calculations in space group Cmc2_1."]}, "run_times": {"this_property": ["r²SCAN single point with band energies, 5 runs (28 atoms, 24 k-points): from 12 s (bands at 30 k-points) to 52 s (bands at 320 k-points) on 16 vCPUs (AMD EPYC), summing to 2.5 min.", "BoltzTraP2, band interpolation and Boltzmann transport (28 atoms, 8 bands, 331 irreducible k-points): 5 s on 4 vCPUs (AMD EPYC).", "Together these used 41 vCPU-minutes."]}}